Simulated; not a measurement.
{"formula": "Fe4RhPd", "space_group": "F-43m", "property": "magnetic moments under pressure", "method": {"name": "r²SCAN, from cells of slightly less and more volume with the shape and atoms relaxed, at 0 K", "program": "dft", "known_error": "In our tests of r²SCAN on three strongly magnetic metals, the net moment's fall with pressure was within 12% of the measured one in two of them, but three times too small in YFe₂, and in 29 crystals whose d ln m/d ln V was 1 or more, another meta-GGA found no magnetic order in half, and typically differed by a factor of two in the rest."}, "notes": ["The remaining notes are on the crystal's structure and ground state.", "r²SCAN puts the magnetic metals Cr, Fe and Co too low in energy beside many of their compounds, so one that has been made can seem unstable, most of all where that element is among its competing phases.", "r²SCAN can give a metal moments that are too large, or that the real one lacks, and can choose the wrong order."], "caution": "The crystal's structure or ground state is in some doubt; see the notes after the results.", "values": {"log_moment_slope_with_log_volume": 0.46, "hydrostatic_bulk_modulus_GPa": 184}, "structure": {"cell": {"a": 6.759}, "sites": [["Fe", "16e", 0.6256, 0.6256, 0.6256], ["Rh", "4a", 0, 0, 0], ["Pd", "4c", 0.25, 0.25, 0.25]], "relaxed_in": "r²SCAN", "starting_structure": "a calculated one from the Alexandria database"}, "ground_state": {"method": "r²SCAN", "program": "dft", "energy_above_hull_meV_per_atom": 146, "magnetic_order": "ferromagnetic"}, "notes_on_the_results": {"notes": ["With 2% less and more volume (steps of 0.02 in ln V), and the shape and atoms relaxed, in the same magnetic order, the pressure changes by +3.88 and −3.46 GPa, which is a bulk modulus of 184 GPa.", "The integral of the spin density's size, which is 2.26 μB per atom, changes by −0.87% when squeezed and by +0.97% when stretched, so d ln m/d ln V is 0.46. The net moment changes by −0.069 and +0.087 μB per formula unit.", "The remaining notes are on the crystal's structure and ground state.", "The ground state leaves out spin–orbit coupling, which is strong on Rh, and can change or remove the moments, and with them the order and any gap."]}, "run_times": {"this_property": ["r²SCAN relaxation in a fixed cell, 3 runs (6 atoms, 11×11×11 k-mesh, spin-polarised): from 10 s (1 step) to 11 s (3 steps) on 16 vCPUs (Intel Xeon), summing to 31 s."]}}